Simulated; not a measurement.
{"material": "amorphous SiO₂/largely crystalline HfO₂ with an oxide layer of 50% Ca and 50% U", "family": "dipole layers between amorphous silica and largely crystalline hafnia", "design": {"dopant": "U", "codopant": "Ca", "share": 50}, "added_cations_1e14_per_cm2": {"Ca": 3.63, "U": 3.63}, "method": "Learned potentials made this structure. NEP89 quenched the two films, and PET-MAD relaxed them, and then, with every mass set to 25 u, melted the middle of the stack at 5000 K, held it at 3200 K for 4.5 ps, cooled it to 1400 K in 9 ps and then to 100 K, and relaxed it. r²SCAN at 500 eV (PAW, Γ point, dipole correction) then relaxed it for up to 12 steps, towards 0.12 eV/Å. Atoms tagged 0 stayed where the potentials put them, and those tagged 2 moved as one body. The undoped stacks' and crystalline oxides' values were calculated beforehand in the DFT code, with the same PAW files. A threshold shift is the vacuum step of a blank, which is the same stack with a layer of HfO₂, less this stack's.", "check_against_measurements": "This method missed its check: for six elements, differences between mean shifts were 0.32 V off, where 0.25 was allowed and predicting no change gives 0.44. That supports a large change's direction, and not its size. The other quantities are unchecked. No measured shift was compared for Ca. No measured shift was compared for U.", "limits": "There is no silicon channel, gate metal or fixed charge, and the layer was put at the interface by hand. The potentials have no explicit long-range electrostatics. PET-MAD's energies favour large dipoles more than r²SCAN's do, so it probably exaggerates differences between layers. The slab's free faces can set its gap. The melt's height is fixed by an assumed volume for each oxide, which the added thickness mostly repeats.", "note": "This is one small glass. Its step scatters from glass to glass by 0.6 to 1.2 V, depending on the layer, so only the mean of many is a prediction. A state's shares are as the DFT code divides it among the atoms, and another division would give other shares.", "zero_of_the_shifts": "The blank only adds HfO₂ to HfO₂, which should shift nothing, yet its vacuum step lies 0.26 ± 0.05 V from that of the stack with no layer, for an unknown cause. So the zero of these shifts is unsure by about that much, and those from the blank were mostly more negative than the measured ones.", "threshold_shift_of_all_cells_V": {"mean": -0.321, "standard_error": 0.074, "cells": 124, "mean_from_the_stack_with_no_layer": -0.041}, "r2SCAN": {"vacuum_step_hafnia_less_silica_eV": -0.613, "slab_gap_eV": 1.168, "highest_filled_state_shares": {"O": 0.95, "Si": 0.0, "Hf": 0.05, "U": 0.0, "Ca": 0.0}, "lowest_empty_state_shares": {"O": 0.07, "Si": 0.0, "Hf": 0.0, "U": 0.92, "Ca": 0.0}, "threshold_shift_V": -1.013, "largest_force_left_eV_per_angstrom": 0.119, "dopants": {"Ca": {"effective_coordination_number": 4.64, "oxygen_bond_angstrom": 2.313, "share_of_its_oxygens_on_Si": 0.6, "share_of_its_oxygens_on_Hf": 0.45}, "U": {"effective_coordination_number": 4.71, "oxygen_bond_angstrom": 2.031, "share_of_its_oxygens_on_Si": 0.4, "share_of_its_oxygens_on_Hf": 0.4}}, "Si_O_Si_bridges": 40, "oxygens_on_one_Si": 16, "O_O_bonds": 0}, "structure_from_the_learned_potentials": {"cell_angstrom": [10.5, 10.5, 30.0], "elements": "O Si O O O O O O O O O O O Si Si Si O O Si Si O O O O Si Si O Si Si O Si O Si O O O O Si O Si Si O O O Si O O O O O Si O O O O O O O Si O Si O Si O O Si Si Si Si O O O O Hf O O O Hf O O O Hf O O Hf O O Hf Hf O O Hf O O O O Hf O O O O Hf Hf O Hf O Hf Hf O Hf O O O Hf O O Hf O O Hf O O O Hf Hf O Hf O O O O Hf Hf O O Hf O O O O O Hf O O O O O O U O O O O Ca O Ca U O Ca U O Ca O O O U O O", "tags": "100110001110111100110010000011100110110001111101011010011110000111001100121121222111221122211111122121222221211212221121221121112212211221112221111111111111111111111111", "positions_angstrom": [[8.858, 1.943, 12.008], [8.002, 7.991, 6.243], [7.133, 3.147, 7.614], [6.583, 5.765, 12.849], [3.177, 5.551, 11.192], [8.863, 3.274, 5.706], [6.727, 7.056, 5.856], [1.797, 2.548, 8.692], [0.465, 9.495, 12.053], [5.55, 6.167, 15.389], [6.312, 4.689, 10.427], [3.029, 1.208, 6.778], [2.519, 10.409, 10.28], [7.274, 1.755, 11.648], [9.698, 3.348, 11.901], [9.21, 6.323, 16.688], [7.755, 9.486, 5.581], [6.931, 1.698, 5.357], [6.97, 4.516, 11.881], [5.35, 9.971, 12.334], [6.109, 5.636, 7.989], [7.339, 0.576, 7.717], [0.07, 3.331, 10.479], [2.779, 5.827, 8.594], [5.842, 5.8, 6.402], [6.678, 1.872, 8.484], [9.803, 2.257, 8.161], [6.895, 0.259, 6.158], [3.672, 9.38, 9.835], [8.588, 4.532, 11.819], [2.876, 1.293, 13.36], [10.271, 7.116, 8.374], [10.006, 3.238, 6.843], [4.152, 0.397, 12.924], [6.513, 3.029, 12.356], [5.298, 10.439, 6.16], [7.842, 6.611, 9.684], [9.145, 1.024, 17.263], [10.113, 4.796, 7.289], [2.876, 5.554, 6.994], [8.895, 7.682, 9.032], [7.098, 1.875, 10.033], [2.201, 4.672, 18.848], [4.942, 9.572, 10.819], [9.913, 8.206, 11.822], [1.712, 1.288, 12.187], [8.03, 8.326, 7.827], [0.16, 6.838, 12.028], [1.516, 6.285, 6.41], [6.699, 0.392, 12.25], [1.196, 0.125, 11.169], [4.183, 9.732, 8.326], [5.183, 3.075, 14.999], [0.881, 2.665, 6.194], [4.234, 6.1, 6.271], [9.311, 8.559, 10.324], [2.342, 5.498, 14.768], [2.869, 7.997, 9.975], [3.455, 6.484, 9.961], [3.01, 3.944, 6.801], [10.464, 6.344, 6.95], [6.355, 4.455, 5.586], [4.367, 0.51, 7.364], [2.25, 0.677, 14.696], [0.182, 0.77, 10.08], [6.356, 6.016, 9.503], [2.219, 2.569, 7.113], [7.271, 3.165, 6.001], [0.338, 2.187, 9.36], [5.064, 6.888, 9.871], [9.401, 7.14, 5.944], [5.075, 1.674, 8.266], [2.419, 10.062, 18.608], [9.146, 10.154, 24.215], [0.403, 10.056, 20.227], [7.546, 10.242, 20.475], [5.646, 8.69, 22.822], [9.19, 6.355, 20.55], [2.146, 0.913, 22.635], [2.147, 3.438, 22.824], [7.397, 0.947, 24.591], [3.853, 8.709, 19.337], [7.75, 6.42, 17.45], [7.7, 4.953, 20.307], [7.395, 7.571, 23.112], [3.895, 6.198, 24.583], [10.133, 7.682, 16.651], [7.322, 3.233, 19.319], [2.147, 10.155, 24.217], [3.898, 9.006, 24.643], [9.144, 0.907, 22.632], [0.478, 8.821, 18.421], [5.697, 8.649, 13.197], [7.274, 7.362, 20.944], [3.834, 4.905, 20.736], [7.741, 1.524, 17.997], [5.687, 0.617, 20.44], [3.897, 0.948, 24.587], [2.147, 8.688, 22.824], [3.793, 2.157, 20.912], [5.647, 6.164, 22.63], [2.02, 6.05, 20.411], [3.896, 2.323, 23.116], [9.146, 3.433, 22.827], [5.646, 4.907, 24.212], [7.393, 3.757, 24.642], [3.895, 7.574, 23.114], [3.829, 3.485, 19.313], [7.395, 9.005, 24.639], [0.406, 3.722, 18.527], [2.072, 2.173, 18.866], [0.398, 3.754, 24.642], [0.827, 9.999, 16.629], [5.647, 10.156, 24.215], [9.148, 8.684, 22.824], [0.394, 6.196, 24.592], [9.283, 0.823, 20.465], [3.962, 7.394, 20.933], [9.15, 6.157, 22.631], [2.1, 0.785, 20.475], [2.141, 6.162, 22.633], [3.897, 3.757, 24.642], [9.317, 2.702, 19.409], [5.866, 5.682, 17.302], [0.396, 7.568, 23.117], [5.298, 7.094, 18.683], [5.661, 6.063, 20.535], [3.83, 10.087, 20.808], [0.397, 9.004, 24.643], [7.396, 6.198, 24.583], [3.984, 1.447, 16.931], [2.146, 4.906, 24.215], [7.395, 2.32, 23.117], [0.488, 7.268, 21.125], [2.074, 7.528, 18.961], [0.397, 2.319, 23.116], [5.646, 3.44, 22.821], [5.462, 9.795, 18.869], [0.148, 4.978, 20.135], [0.493, 1.948, 21.087], [5.649, 0.914, 22.635], [9.146, 4.905, 24.216], [0.394, 0.945, 24.587], [9.351, 10.271, 18.295], [5.522, 2.099, 18.988], [4.172, 4.499, 17.09], [5.898, 0.232, 15.698], [10.456, 1.996, 17.234], [6.261, 1.8, 16.435], [2.101, 3.036, 16.109], [6.803, 3.617, 17.002], [7.481, 8.51, 15.454], [0.292, 3.718, 12.976], [0.186, 5.718, 13.869], [10.009, 5.017, 17.279], [7.427, 8.672, 18.797], [2.086, 1.118, 16.795], [8.577, 0.783, 15.786], [2.152, 3.763, 11.564], [3.658, 4.24, 15.093], [7.263, 2.163, 20.985], [9.634, 9.434, 15.007], [3.19, 2.893, 13.382], [8.784, 8.332, 13.052], [9.452, 7.705, 19.133], [7.041, 7.284, 14.155], [5.662, 4.573, 19.106], [8.765, 6.096, 15.087]]}, "structure_after_r2SCAN": {"cell_angstrom": [10.5, 10.5, 30.0], "elements": "O Si O O O O O O O O O O O Si Si Si O O Si Si O O O O Si Si O Si Si O Si O Si O O O O Si O Si Si O O O Si O O O O O Si O O O O O O O Si O Si O Si O O Si Si Si Si O O O O Hf O O O Hf O O O Hf O O Hf O O Hf Hf O O Hf O O O O Hf O O O O Hf Hf O Hf O Hf Hf O Hf O O O Hf O O Hf O O Hf O O O Hf Hf O Hf O O O O Hf Hf O O Hf O O O O O Hf O O O O O O U O O O O Ca O Ca U O Ca U O Ca O O O U O O", "tags": "100110001110111100110010000011100110110001111101011010011110000111001100121121222111221122211111122121222221211212221121221121112212211221112221111111111111111111111111", "positions_angstrom": [[8.91, 2.046, 11.996], [8.002, 7.991, 6.243], [7.133, 3.147, 7.614], [6.639, 5.869, 12.865], [3.217, 5.639, 11.2], [8.863, 3.274, 5.706], [6.727, 7.056, 5.856], [1.797, 2.548, 8.692], [0.536, 9.575, 12.051], [5.604, 6.627, 15.279], [6.276, 4.771, 10.456], [3.029, 1.208, 6.778], [2.572, 10.495, 10.302], [7.328, 1.857, 11.632], [9.724, 3.466, 11.866], [9.267, 6.872, 16.648], [7.755, 9.486, 5.581], [6.931, 1.698, 5.357], [6.993, 4.622, 11.886], [5.394, 10.112, 12.278], [6.109, 5.636, 7.989], [7.339, 0.576, 7.717], [0.076, 3.42, 10.433], [2.779, 5.827, 8.594], [5.842, 5.8, 6.402], [6.678, 1.872, 8.484], [9.803, 2.257, 8.161], [6.895, 0.259, 6.158], [3.682, 9.426, 9.839], [8.606, 4.628, 11.754], [3.018, 1.524, 13.338], [10.271, 7.116, 8.374], [10.006, 3.238, 6.843], [4.253, 0.593, 12.869], [6.569, 3.118, 12.349], [5.298, 10.439, 6.16], [7.824, 6.652, 9.703], [9.225, 1.609, 17.187], [10.113, 4.796, 7.289], [2.876, 5.554, 6.994], [8.895, 7.682, 9.032], [7.122, 1.946, 10.02], [2.277, 5.379, 18.786], [4.971, 9.646, 10.792], [9.936, 8.33, 11.812], [1.791, 1.398, 12.227], [8.03, 8.326, 7.827], [0.091, 6.94, 12.132], [1.516, 6.285, 6.41], [6.776, 0.471, 12.198], [1.27, 0.229, 11.207], [4.183, 9.732, 8.326], [5.383, 3.614, 14.871], [0.881, 2.665, 6.194], [4.234, 6.1, 6.271], [9.354, 8.594, 10.291], [2.516, 5.919, 14.54], [2.853, 8.055, 9.976], [3.451, 6.544, 9.94], [3.01, 3.944, 6.801], [10.464, 6.344, 6.95], [6.355, 4.455, 5.586], [4.367, 0.51, 7.364], [2.5, 0.993, 14.753], [0.22, 0.848, 10.141], [6.337, 6.064, 9.493], [2.219, 2.569, 7.113], [7.271, 3.165, 6.001], [0.337, 2.231, 9.362], [5.05, 6.966, 9.805], [9.401, 7.14, 5.944], [5.075, 1.674, 8.266], [2.519, 10.772, 18.445], [9.217, 10.883, 24.137], [0.492, 10.778, 20.107], [7.623, 10.959, 20.43], [5.717, 9.42, 22.744], [9.256, 7.031, 20.494], [2.217, 1.642, 22.557], [2.218, 4.168, 22.746], [7.468, 1.677, 24.513], [3.937, 9.398, 19.248], [7.792, 6.954, 17.377], [7.747, 5.658, 20.247], [7.466, 8.301, 23.034], [3.965, 6.927, 24.505], [10.14, 8.255, 16.564], [7.411, 3.945, 19.247], [2.218, 10.885, 24.138], [3.968, 9.735, 24.565], [9.215, 1.637, 22.554], [0.511, 9.455, 18.353], [5.681, 8.786, 13.154], [7.342, 8.073, 20.851], [3.9, 5.615, 20.678], [7.874, 2.177, 17.974], [5.754, 1.322, 20.393], [3.967, 1.677, 24.509], [2.217, 9.418, 22.746], [3.884, 2.855, 20.818], [5.718, 6.894, 22.552], [2.087, 6.765, 20.355], [3.967, 3.052, 23.038], [9.217, 4.163, 22.749], [5.717, 5.636, 24.134], [7.464, 4.487, 24.564], [3.966, 8.303, 23.035], [3.891, 4.199, 19.247], [7.466, 9.735, 24.56], [0.497, 4.352, 18.56], [2.166, 2.867, 18.764], [0.468, 4.484, 24.564], [0.806, 10.632, 16.563], [5.718, 10.886, 24.137], [9.219, 9.414, 22.746], [0.464, 6.925, 24.514], [9.348, 1.527, 20.401], [4.044, 8.111, 20.848], [9.22, 6.887, 22.553], [2.175, 1.496, 20.409], [2.211, 6.891, 22.555], [3.968, 4.486, 24.563], [9.369, 3.425, 19.4], [5.897, 6.28, 17.244], [0.467, 8.298, 23.039], [5.342, 7.763, 18.57], [5.726, 6.769, 20.471], [3.873, 10.782, 20.714], [0.468, 9.734, 24.565], [7.466, 6.928, 24.505], [4.069, 2.108, 16.856], [2.217, 5.635, 24.137], [7.466, 3.05, 23.039], [0.553, 7.994, 21.03], [2.15, 8.238, 18.888], [0.468, 3.049, 23.038], [5.717, 4.169, 22.743], [5.55, 10.494, 18.833], [0.234, 5.667, 20.107], [0.59, 2.68, 20.981], [5.72, 1.643, 22.556], [9.217, 5.634, 24.137], [0.465, 1.675, 24.509], [9.379, 10.856, 18.228], [5.606, 2.771, 18.869], [4.241, 4.988, 16.95], [6.044, 0.72, 15.984], [10.524, 2.606, 17.241], [6.231, 2.392, 16.563], [2.131, 3.547, 15.832], [6.858, 4.254, 17.005], [7.484, 8.862, 15.287], [0.328, 3.836, 12.932], [0.262, 5.791, 13.95], [10.114, 5.608, 17.248], [7.496, 9.36, 18.77], [2.126, 1.699, 16.733], [8.679, 1.331, 15.716], [2.17, 3.852, 11.477], [3.807, 4.667, 14.921], [7.283, 2.879, 20.903], [9.601, 9.905, 14.94], [3.33, 3.12, 13.293], [8.751, 8.612, 12.953], [9.507, 8.334, 19.033], [7.131, 7.538, 14.041], [5.706, 5.258, 19.052], [8.854, 6.512, 15.056]]}, "run_times": ["melt and quench of 2 cells with the learned potential PET-MAD, 64 runs (168 atoms): 3,967 to 7,503 s each on 4 vCPUs (AMD EPYC).", "r²SCAN relaxation, 128 runs (168 atoms): 435 to 2,648 s each on 16 vCPUs (AMD EPYC, Intel Xeon).", "HSE06 single point, 4 runs (168 atoms): 721 to 2,052 s each on 16 vCPUs (AMD EPYC, Intel Xeon)."]}